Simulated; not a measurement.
{"formula": "Ca8N4S", "space_group": "F-43m", "property": "Pockels effect", "method": {"name": "r²SCAN perturbation theory for χ⁽²⁾, the Raman tensors, the Born charges and the vibrations at Γ, in a clamped cell at 0 K and at low optical frequency", "program": "The DFT code, with our own scripts for combining those by Veithen, Gonze and Ghosez's formula", "known_error": "In our tests on three crystals whose gaps in r²SCAN are under 1.5 eV, CdSe's r was 0.9 times the measured one, GaAs's 1.4 times, and CuCl's had the wrong sign."}, "notes": ["r is in Voigt's notation, with x, y and z along a, b and c. Symmetry gives the entries that aren't listed, and all change sign in the inverted crystal.", "Each largest value is over all polarisations of the light and directions of the field. The field's sense, which isn't given, is the one that makes r positive, and its parts' signs follow that.", "A field E changes the refractive index n by −n³rE/2.", "A direction in square brackets is a lattice vector's."], "structure": {"cell": {"a": 10.53}, "sites": [["Ca", "16e", 0.1445, 0.1445, 0.1445], ["Ca", "16e", 0.6082, 0.6082, 0.6082], ["N", "16e", 0.376, 0.376, 0.376], ["S", "4a", 0, 0, 0]], "relaxed_in": "r²SCAN", "starting_structure": "a calculated one from the Alexandria database"}, "values": {"largest_r_pm_per_V": 3.06, "largest_n3r_pm_per_V": 63.9, "largest_n3r_over_the_permittivity_along_the_field_pm_per_V": 4.22, "of_the_largest_r": {"light_polarised": "along [111]", "field": "along [111]", "electrons_part_pm_per_V": 1.92, "ions_part_pm_per_V": 1.14, "clamped_permittivity_along_the_field": 15.2, "vibrations_that_give_most": [{"frequency_cm-1": 126, "part_pm_per_V": 2.01, "kinetic_energy": "52% on Ca and 46% on S"}, {"frequency_cm-1": 326, "part_pm_per_V": -1.14, "kinetic_energy": "67% on N and 24% on Ca"}]}, "r_pm_per_V": {"r41": 2.65}, "electrons_parts_pm_per_V": {"r41": 1.66}, "ions_parts_pm_per_V": {"r41": 0.99}, "refractive_index": 2.755}, "ground_state": {"method": "r²SCAN", "program": "dft", "energy_above_hull_meV_per_atom": 55, "magnetic_order": "none"}, "notes_on_the_results": {"notes": ["The electrons' response keeps r²SCAN's own gap, which is about 1.2 eV on its k-mesh, though a mesh can miss the band edges. The cell is clamped, as above its acoustic resonances, so the part that a piezoelectric strain adds is left out.", "The product n³r is largest for about the same light and field as r.", "The ratio of n³r to the clamped permittivity along the field is largest for about the same light and field as r.", "The remaining notes are on the crystal's structure and ground state.", "At its size, the gap in r²SCAN is typically 20 to 40% too narrow, by our tests, and can be under half the real one."]}, "run_times": {"this_property": ["r²SCAN DFPT Raman tensors and χ⁽²⁾ with their ground state (13 atoms, 3×3×3 k-mesh, 5×5×5 k-mesh for the density and further k-points of its own for the field's response): 47 s on 16 vCPUs (AMD EPYC).", "r²SCAN DFPT Γ-point phonons, permittivity and Born charges with their ground state (13 atoms, 5×5×5 k-mesh, further k-points of its own for the field's response): 31 s on 16 vCPUs (AMD EPYC).", "Together these used 21 vCPU-minutes."]}}